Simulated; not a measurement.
{"series": "Guests in place of Al at the Σ3 (112)[1-10] symmetric tilt boundary of Al3Sc (L12)", "what_changes": "the guest", "about": "These values are gathered from the members' own records, and the series may have further members that aren't given here. A pair of members is compared in the methods that have both. The methods disagree on it if two put it in opposite orders, each by more than any stated margin, and it's otherwise too close to tell if one is within that margin. Signs are counted likewise. A percentage is null where the mean size is within the margin. Agreement between methods doesn't show that they're right.", "quantities": [{"quantity": "segregation energy, in eV: the guest's lowest form at the boundary less its lowest in the bulk, so negative where it's bound", "methods_and_checks": [{"for": ["Si in place of Al", "P in place of Al", "S in place of Al", "Cl in place of Al", "Sc in place of Al", "Ti in place of Al", "Ni in place of Al", "Cu in place of Al", "Mo in place of Al", "Ru in place of Al", "W in place of Al"], "about": "r²SCAN relaxations, from a learned potential's search, with the other methods as single points on those structures, scaled to their own lattices. They're at 0 K, with one guest in a small periodic cell. A guest is kept to its named sort of site, in the bulk too, though it may prefer another. In our tests on 6 cases in conducting compounds, twice the area moved the lowest segregation energy by 0.03 eV on average (3% of the mean size, and at most 0.05 eV), and the change in the work of separation by 0.02 eV on average (2% of the mean size, and at most 0.03 eV). Harder searches on other potentials found a form over 0.05 eV lower, in the bulk or at the boundary, in 1 of 20 random cases, and on the faces in 1 of 20. The wider cells were of NiAl, RuAl and TiN, the searches were in those, ZrN and TaN, and neither had a silicide or an antisite. Too few measurements could be compared to pass or fail our segregation energies in conducting compounds. Against the only one, a loosely measured free energy in NiAl, r²SCAN bound the guest too strongly, by 438% of the measured size."}, {"for": ["Mn in place of Al", "Co in place of Al"], "about": "r²SCAN relaxations, from a learned potential's search, with the other methods as single points on those structures, scaled to their own lattices. They're at 0 K, with one guest in a small periodic cell. A guest is kept to its named sort of site, in the bulk too, though it may prefer another. In our tests on 6 cases in conducting compounds, twice the area moved the lowest segregation energy by 0.03 eV on average (3% of the mean size, and at most 0.05 eV), and the change in the work of separation by 0.02 eV on average (2% of the mean size, and at most 0.03 eV). Harder searches on other potentials found a form over 0.05 eV lower, in the bulk or at the boundary, in 1 of 20 random cases, and on the faces in 1 of 20. The wider cells were of NiAl, RuAl and TiN, the searches were in those, ZrN and TaN, and neither had a silicide or an antisite. Too few measurements could be compared to pass or fail our segregation energies in conducting compounds. Against the only one, a loosely measured free energy in NiAl, r²SCAN bound the guest too strongly, by 438% of the measured size."}], "members": [{"member": "Si in place of Al", "r²SCAN": -0.65, "PBEsol": -0.58, "RPBE": -0.58}, {"member": "P in place of Al", "r²SCAN": -1.22, "PBEsol": -1.1, "RPBE": -1.04}, {"member": "S in place of Al", "r²SCAN": -1.53, "PBEsol": -1.39, "RPBE": -1.26}, {"member": "Cl in place of Al", "r²SCAN": -1.52, "PBEsol": -1.27, "RPBE": -1.22}, {"member": "Sc in place of Al", "r²SCAN": -1.89, "PBEsol": -1.7, "RPBE": -1.57}, {"member": "Ti in place of Al", "r²SCAN": -1.25, "PBEsol": -1.25, "RPBE": -1.1}, {"member": "Mn in place of Al", "r²SCAN": -0.14}, {"member": "Co in place of Al", "r²SCAN": -0.21, "PBEsol": -0.36, "RPBE": -0.24}, {"member": "Ni in place of Al", "r²SCAN": -0.21, "PBEsol": -0.21, "RPBE": -0.12}, {"member": "Cu in place of Al", "r²SCAN": -0.03, "PBEsol": -0.05, "RPBE": 0.02}, {"member": "Mo in place of Al", "r²SCAN": -0.82, "PBEsol": -0.62, "RPBE": -0.57}, {"member": "Ru in place of Al", "r²SCAN": -0.21, "PBEsol": -0.21, "RPBE": -0.14}, {"member": "W in place of Al", "r²SCAN": -0.69, "PBEsol": -0.5, "RPBE": -0.45}], "agreement": {"margin": 0.05, "PBEsol against r²SCAN": {"on_each_member's_sign": {"agree": 11, "disagree": 0, "too_close_to_tell": 1}, "on_each_pair's_order": {"agree": 58, "disagree": 0, "too_close_to_tell": 8}, "mean_difference": 0.0825, "mean_absolute_difference_as_percent_of_the_mean_size": 13.0, "mean_absolute_difference_in_changes_between_members_as_percent_of_their_mean_size": 18.8}, "RPBE against r²SCAN": {"on_each_member's_sign": {"agree": 11, "disagree": 0, "too_close_to_tell": 1}, "on_each_pair's_order": {"agree": 59, "disagree": 0, "too_close_to_tell": 7}, "mean_difference": 0.163, "mean_absolute_difference_as_percent_of_the_mean_size": 19.7, "mean_absolute_difference_in_changes_between_members_as_percent_of_their_mean_size": 18.3}}}, {"quantity": "change in the ideal work of separation, in eV for each guest, when the boundary is parted into two free faces, with the guest in its lowest form on or just under either face", "methods_and_checks": [{"for": ["Si in place of Al", "P in place of Al", "S in place of Al", "Cl in place of Al", "Sc in place of Al", "Ti in place of Al", "Ni in place of Al", "Cu in place of Al", "Mo in place of Al", "Ru in place of Al", "W in place of Al"], "about": "r²SCAN relaxations, from a learned potential's search, with the other methods as single points on those structures, scaled to their own lattices. They're at 0 K, with one guest in a small periodic cell. A guest is kept to its named sort of site, in the bulk too, though it may prefer another. In our tests on 6 cases in conducting compounds, twice the area moved the lowest segregation energy by 0.03 eV on average (3% of the mean size, and at most 0.05 eV), and the change in the work of separation by 0.02 eV on average (2% of the mean size, and at most 0.03 eV). Harder searches on other potentials found a form over 0.05 eV lower, in the bulk or at the boundary, in 1 of 20 random cases, and on the faces in 1 of 20. The wider cells were of NiAl, RuAl and TiN, the searches were in those, ZrN and TaN, and neither had a silicide or an antisite. Too few measurements could be compared to pass or fail our changes to cohesion in conducting compounds. r²SCAN had the right sign for 0 of 2 guests that mechanical tests find to strengthen NiAl's boundaries, or for 2 of 2 with the guest left where the cut finds it. No other compound was checked."}, {"for": ["Mn in place of Al"], "about": "r²SCAN relaxations, from a learned potential's search, with the other methods as single points on those structures, scaled to their own lattices. They're at 0 K, with one guest in a small periodic cell. A guest is kept to its named sort of site, in the bulk too, though it may prefer another. In our tests on 6 cases in conducting compounds, twice the area moved the lowest segregation energy by 0.03 eV on average (3% of the mean size, and at most 0.05 eV), and the change in the work of separation by 0.02 eV on average (2% of the mean size, and at most 0.03 eV). Harder searches on other potentials found a form over 0.05 eV lower, in the bulk or at the boundary, in 1 of 20 random cases, and on the faces in 1 of 20. The wider cells were of NiAl, RuAl and TiN, the searches were in those, ZrN and TaN, and neither had a silicide or an antisite. Too few measurements could be compared to pass or fail our changes to cohesion in conducting compounds. r²SCAN had the right sign for 0 of 2 guests that mechanical tests find to strengthen NiAl's boundaries, or for 2 of 2 with the guest left where the cut finds it. No other compound was checked."}], "members": [{"member": "Si in place of Al", "note": "In r²SCAN, on the faces, the cell without the guest is magnetic, which may be an artefact. ", "r²SCAN": -0.27, "PBEsol": -0.19, "RPBE": -0.25}, {"member": "P in place of Al", "note": "In r²SCAN, on the faces, the cell without the guest is magnetic, which may be an artefact. ", "r²SCAN": -0.64, "PBEsol": -0.42, "RPBE": -0.64}, {"member": "S in place of Al", "note": "In r²SCAN, on the faces, the cell without the guest is magnetic, which may be an artefact. ", "r²SCAN": -1.88, "PBEsol": -1.55, "RPBE": -1.8}, {"member": "Cl in place of Al", "note": "A form that counts on the faces moves three or more of the host's atoms by over 0.6 Å in this narrow cell, so its energy may depend on the coverage. In r²SCAN, on the faces, the cell without the guest is magnetic, which may be an artefact. ", "r²SCAN": -3.14, "PBEsol": -2.89, "RPBE": -2.98}, {"member": "Sc in place of Al", "note": "In r²SCAN, on the faces, the cell without the guest is magnetic, which may be an artefact. ", "r²SCAN": -0.05, "PBEsol": -0.06, "RPBE": -0.08}, {"member": "Ti in place of Al", "note": "In r²SCAN, on the faces, the cell without the guest is magnetic, which may be an artefact. ", "r²SCAN": 0.38, "PBEsol": 0.38, "RPBE": 0.31}, {"member": "Mn in place of Al", "r²SCAN": -0.52}, {"member": "Ni in place of Al", "note": "In r²SCAN, on the faces, the cell without the guest is magnetic, which may be an artefact. ", "r²SCAN": -0.32, "PBEsol": -0.23, "RPBE": -0.26}, {"member": "Cu in place of Al", "note": "In r²SCAN, on the faces, the cell without the guest is magnetic, which may be an artefact. ", "r²SCAN": -0.25, "PBEsol": -0.18, "RPBE": -0.23}, {"member": "Mo in place of Al", "note": "In r²SCAN, on the faces, the cell without the guest is magnetic, which may be an artefact. ", "r²SCAN": 0.5, "PBEsol": 0.46, "RPBE": 0.37}, {"member": "Ru in place of Al", "note": "In r²SCAN, on the faces, the cell without the guest is magnetic, which may be an artefact. ", "r²SCAN": -0.23, "PBEsol": -0.09, "RPBE": -0.2}, {"member": "W in place of Al", "note": "In r²SCAN, on the faces, the cell without the guest is magnetic, which may be an artefact. ", "r²SCAN": 0.57, "PBEsol": 0.4, "RPBE": 0.41}], "agreement": {"margin": 0.05, "all methods": {"on_each_member's_sign": {"agree": 10, "disagree": 0, "too_close_to_tell": 1}, "on_each_pair's_order": {"agree": 47, "disagree": 1, "too_close_to_tell": 7}}, "PBEsol against r²SCAN": {"on_each_member's_sign": {"agree": 10, "disagree": 0, "too_close_to_tell": 1}, "on_each_pair's_order": {"agree": 47, "disagree": 1, "too_close_to_tell": 7}, "mean_difference": 0.0873, "mean_absolute_difference_as_percent_of_the_mean_size": 17.0, "mean_absolute_difference_in_changes_between_members_as_percent_of_their_mean_size": 14.7}, "RPBE against r²SCAN": {"on_each_member's_sign": {"agree": 10, "disagree": 0, "too_close_to_tell": 1}, "on_each_pair's_order": {"agree": 49, "disagree": 0, "too_close_to_tell": 6}, "mean_difference": -0.00182, "mean_absolute_difference_as_percent_of_the_mean_size": 9.2, "mean_absolute_difference_in_changes_between_members_as_percent_of_their_mean_size": 9.4}}}]}